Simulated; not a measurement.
{"formula": "C6H6N10O10", "space_group": "P2_1/c", "property": "effective masses", "method": {"name": "r²SCAN+rVV10 without spin–orbit coupling or phonons, as the bare bands' conductivity masses, averaged over each edge's carriers at 300 K", "program": "The DFT code and BoltzTraP2 26.3.1"}, "notes": ["A carrier's mass is the harmonic mean over directions.", "The distance to the next band is the least at one k-point, among the states within 0.1 eV of the edge.", "A density-of-states mass gives the effective density of states at 300 K, and can lie under the conductivity mass where a band isn't parabolic.", "Values are capped at 50 mₑ. A heavier mass is only rough, and the interpolation's noise can make it far too light.", "Coordinates of k are in the reciprocal axes of the conventional cell."], "caution": "Some of these results are doubtful; see the notes after them.", "values": {"electron_mass_mₑ": 7.5, "electron_masses_by_direction_mₑ": {"along b": 2.5, "normal to the bc plane": "over 50", "along c": "over 50"}, "electron_density_of_states_mass_mₑ": 12, "effective_density_of_conduction_states_at_300_K_per_cm3": 1e+21, "conduction_bottom_at": "zone-boundary point k = (0.5, 0.5, −0.5)", "distance_to_the_next_conduction_band_eV": 0.0, "hole_mass_mₑ": 13, "hole_masses_by_direction_mₑ": {"at 10° from a": 7.8, "at 10° from the normal to the ab plane": 14, "along b": 40}, "hole_density_of_states_mass_mₑ": 12, "effective_density_of_valence_states_at_300_K_per_cm3": 1e+21, "valence_top_at": "zone-boundary point k = (0.5, 0, 0)", "distance_to_the_next_valence_band_eV": 0.0}, "structure": {"cell": {"a": 9.129, "b": 5.714, "c": 13.012, "beta": 98.43}, "sites": [["C", "4e", 0.1217, 0.2056, 0.0587], ["C", "4e", 0.1434, 0.0987, 0.6233], ["C", "4e", 0.294, 0.0473, 0.6283], ["H", "4e", 0.2852, 0.0077, 0.9883], ["H", "4e", 0.2733, 0.7049, 0.8872], ["H", "4e", 0.4404, 0.7367, 0.9331], ["O", "4e", 0.0732, 0.5546, 0.2694], ["O", "4e", 0.0907, 0.0287, 0.3689], ["O", "4e", 0.2985, 0.6867, 0.7007], ["O", "4e", 0.3392, 0.7246, 0.4435], ["O", "4e", 0.5072, 0.662, 0.171], ["N", "4e", 0.0084, 0.5901, 0.4729], ["N", "4e", 0.0347, -0.0036, 0.6783], ["N", "4e", 0.2559, 0.1535, 0.032], ["N", "4e", 0.3596, 0.198, 0.5721], ["N", "4e", 0.3736, 0.6562, 0.1706]], "relaxed_in": "r²SCAN+rVV10", "starting_structure": "a measured one from the Crystallography Open Database"}, "ground_state": {"method": "r²SCAN+rVV10", "program": "dft", "energy_above_hull_meV_per_atom": 642, "magnetic_order": "none"}, "notes_on_the_results": {"notes": ["Electrons, whose edge lies at the zone-boundary point k = (0.5, 0.5, −0.5): 2.53 mₑ along b, 240 normal to the bc plane and 920 along c, with a harmonic mean of 7.49. Their density-of-states mass, with all bands and valleys, is 11.9 mₑ. Two bands meet at the edge, to within 5 meV.", "HSE06 puts the conduction bottom at zone-boundary point k = (0, 0.5, 0), so the electrons' masses may differ from these.", "HSE06 puts the valence top at zone-boundary point k = (0, 0.5, 0), so the holes' masses may differ from these.", "The remaining notes are on the crystal's structure and ground state.", "Its volume ends 8% smaller than in the measured structure from which it began. The calculation leaves out thermal and zero-point expansion.", "In our tests on crystals of molecules, so narrow a gap in r²SCAN+rVV10 was typically 25 to 40% narrower than HSE06's, which may itself be too narrow."], "on_the_method": {"known_error": "We have no test on crystals of molecules or on bands as narrow as its electrons' and holes', whose masses depend strongly on the functional, and whose real carriers often hop as small polarons."}}, "run_times": {"this_property": ["r²SCAN+rVV10 single point with band energies, 6 runs (64 atoms, 18 k-points): from 11 s (bands at 17 k-points) to 3.5 min (bands at 192 k-points) on 16 vCPUs, summing to 8.1 min.", "BoltzTraP2, band interpolation and Boltzmann transport (64 atoms, 6 bands, 197 irreducible k-points): 3 s on 4 vCPUs (AMD EPYC).", "Together these used 2.2 vCPU-hours."]}}